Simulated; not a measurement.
{"formula": "Ca2MgNi16", "space_group": "R3m", "property": "Bader charges", "method": {"name": "r²SCAN, with Bader's analysis of the density", "program": "our DFT code", "known_error": "In our tests on over 100 crystals, our DFT code's and VASP's mean charges of an element differed by 0.01 e in the median, and by about 0.3 e at most, in perchlorates, where our DFT code's match a calculation with all the electrons."}, "notes": ["Sites are numbered by element in the order of the structure's list, and are given only where an element's atoms differ by 0.05 e or more.", "A Bader charge is not an oxidation state: in a salt it's usually smaller, and in an alloy it also counts how the atoms share the space.", "Our own script averages the atoms' charges, and gives any maximum of the density on a bond between two like atoms of a non-metal or metalloid to those atoms.", "Electrons between the atoms, as in an electride, count as an atom's unless the density has a maximum there.", "The remaining notes are on the crystal's structure and ground state.", "r²SCAN can give a metal moments that are too large, or that the real one lacks, and can choose the wrong order."], "values": {"mean_charges_e": {"Ca": 1.36, "Mg": 1.59, "Ni": -0.27}, "charges_of_unlike_sites_e": {"Ni1": -0.18, "Ni2": -0.24, "Ni3": -0.36, "Ni4": -0.33, "Ni5": -0.22}, "mean_basin_volumes_Å3": {"Ca": 12.2, "Mg": 5.1, "Ni": 13.1}}, "structure": {"cell": {"a": 8.312, "c": 11.999}, "sites": [["Ca", "3a", 0, 0, 0], ["Ca", "3a", 0, 0, 0.3068], ["Mg", "3a", 0, 0, 0.5603], ["Ni", "3a", 0, 0, 0.7592], ["Ni", "9b", 0.1646, 0.8354, 0.8354], ["Ni", "9b", 0.1665, 0.8335, 0.1454], ["Ni", "9b", 0.1702, 0.8298, 0.4906], ["Ni", "18c", 0.0385, 0.372, 0.3243]], "relaxed_in": "r²SCAN", "starting_structure": "a calculated one from the Alexandria database"}, "ground_state": {"method": "r²SCAN", "program": "our DFT code", "energy_above_hull_meV_per_atom": 16, "magnetic_order": "ferromagnetic"}, "run_times": {"this_property": ["Our DFT code, r²SCAN single point with Bader charges (19 atoms, 500 k-points, spin-polarised): 8.3 min on 16 vCPUs (Intel Xeon)."]}}